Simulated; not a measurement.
{"property": "capture of carriers at a defect's level", "host": "Hf₀.₅Zr₀.₅O₂ in hafnia's polar orthorhombic form, with Hf and Zr in alternate (001) planes", "formula": "HfZrO4", "space_group": "Pc", "defect": "Al on a site of Zr next to La on a site of Hf", "symbol": "Al_Zr–La_Hf", "level": "(0/-1)", "method": "Every value is calculated by DFT, and not measured, in our plane-wave PAW DFT code. Each is under its method's name: the screened hybrid HSE06; DD-r²SCAN, which is r²SCAN with a share of 1/ε∞ = 0.205 of unscreened exact exchange; the middle-range hybrid HISS; or plain r²SCAN, whose gap is too narrow. The cell has 144 sites, on r²SCAN's lattice, with one mean-value k-point and smooth cutoffs centred on 510 eV (HSE06 and HISS) and 540 eV (DD-r²SCAN and r²SCAN). Each charge's start came from a search of many sites, shapes and spins in r²SCAN and HSE06, on an earlier build. HSE06 relaxed those starts. To find two states that a downhill path joins, one charge's structure is then given the other charge and relaxed. Each method relaxed both states at those spins, and followed each along the line through the minima, with closed shells kept unpolarised. Lower electronic states were searched for at both minima's structures, and not at the other points. The points take a looser SCF tolerance than the default, which moved a test's energy by under 0.2 meV. Where the carrier leaves its orbital on the defect, the difference of the two curves is extended as a straight line. Levels have Kumagai and Oba's correction (Phys. Rev. B 89, 195205), and count from that method's own band edges. The ions beyond the cell are added, as a second vibration that a point charge displaces, to the relaxation energies, Huang–Rhys factors, light, barriers and cross-sections. Cross-sections follow Alkauskas, Yan and Van de Walle (Phys. Rev. B 90, 075202), on each method's anharmonic curves. All take HSE06's electron–phonon coupling with the bands within 26 meV of the edge, uncorrected for the cell's charge, and a point charge's Sommerfeld factor at HSE06's harmonic mean mass. That analysis is by our own code. There is no spin–orbit coupling, dispersion term, vibrational entropy or narrowing of the gap by vibrations.", "lab_check": {"result": "This kind missed most of the marks that were set before it was compared with measurements. Only its levels passed. The figures are HSE06's, mostly for Si, Ge and GaN, and no gate oxide or silicon nitride was checked.", "levels": "Passed in HSE06 and DD-r²SCAN, and missed in the other two. 55 of 57 were found, and missed by 0.13 eV on average (10% of the gap), and by up to 0.67. DD-r²SCAN's missed by 0.13, HISS's by 0.18 and r²SCAN's by 0.28. Differences within a host missed by 0.14 eV, which is 90% of their mean size, though those over 0.2 eV had the right sign in 93% of pairs. The only three in oxides (Ga₂O₃ and ZnO) were all about 0.4 eV too shallow (34 to 71% of their depth). HSE06's gaps of GaN and AlN are 8% too narrow, and the other hybrids' 5 to 16% too wide. Oxides' gaps may be further off.", "relaxation_energies": "Missed. 20 were too large by 0.17 eV on average (53% of the measured mean), as an offset and not a factor, and the other hybrids' were larger still. In GaN about 0.07 eV of that comes from how the measured ones are defined. Changes within a host were good to 28%, and those over 0.1 eV had the right sign in 96% of pairs. Ten phonon energies were 37% too low, largely as they leave out the ions beyond the cell.", "light": "Missed. All 16 energies were too low, by 0.45 eV on average (17%; DD-r²SCAN's missed by 12% and HISS's by 11%) and by up to 1.3 in ZnO, though changes over 0.2 eV within a host all had the right sign. Ten widths in GaN were within 11% on average, but their order was unreliable.", "cross_sections": "Missed badly. 30 of 44 got a value. The 16 that release under three times their relaxation energy were off by a median factor of 10, and by up to 10⁵. The other 14 were off by a median factor of about 6,000, and by up to 10¹⁰ or more, nearly all too low, as were all 7 at attractive centres.", "barriers": "Missed. The cross-sections' own had a value for only 11, which missed by 0.02 eV on average, or as much as their size. Of the 16 classical barriers on the curves, 8 were under 0.1 eV, and the rest were 0.12 to 2.3 eV. So a high barrier or a small cross-section here doesn't show that the real capture is slow."}, "known_error": "A random sample, of 69 levels of 25 defects, was repeated in HSE06 in a cell about twice as large, at one k-point. In gaps over 2 eV the levels moved by 0.3% of the gap on average, the relaxation energies by 1.5% of their mean and the barriers by 5% of theirs. In narrower gaps those were 1.3%, 7% and 27%, the last mostly in a few cases. Cross-sections typically moved under twofold, but at worst by over 10⁵ (in Ge). By the later, fuller set of those repeats, about one in nine distances between the minima, and one in seven Huang–Rhys factors, moved by 10% or more. Searching 26 crossings in all coordinates changed their barriers by about 20% of their mean, and lowered 5 by over 0.1 eV. In a small cell, VASP's HSE06 repeated 172 sums of the two relaxation energies to 0.3% of their mean in the wider gaps, and to 0.5% in the narrower. In one more it ended in another electronic state, and was 55% higher. A barrier that rests on an extended curve is rough. Searching 61 defects again, with three times the random moves, found a lower state at 7 of their 183 stable charges (4%).", "definitions": "Q is the mass-weighted distance along the straight line from the higher charge's minimum (x = 0) to the lower's (x = 1). A charge's relaxation energy is its energy at the other's structure above its own minimum. Its phonon energy is from the cell's curvature along Q about that minimum, and its Huang–Rhys factor counts the phonons in its relaxation. A barrier on the curves is the least classical energy at which the two states meet, with the carrier at its band's edge. Tunnelling or a crossing off the line can make a real activation energy far lower, and a repulsive centre's field adds to it. Marcus's is (released − λ)²/4λ, for the mean relaxation energy λ, where the two are within twofold. A capture is inverted if it releases more than the final charge's relaxation energy. Light's energies are vertical ones, between the level and that band's edge. They're given where they lie in the gap and both charges keep the carrier on the defect, and don't show that it glows. A width is at half height, for a Gaussian. It takes one vibration along the line for all those in the cell, and so is narrower than they would give wherever soft and stiff ones both take part. A cross-section is for direct capture by many phonons alone, into one final structure, and is the coefficient over √(3kT/m), with the density-of-states mass. It leaves out capture through excited or hydrogen-like states, other vibrations, Auger capture and light, so a real one can be far larger. The carrier is taken to be in its band, though many oxides trap holes by themselves. A host's atom between the sites, with an empty site beside it, has sometimes just swung aside by about 1 Å, with its bonds whole. A small v is a vacancy.", "notes_with_values_in_HSE06_unless_they_name_another_method": ["In this host HSE06 traps a hole with no defect, about 0.35 eV from its band's edge. So a defect binds one only by as much as its level is deeper than that.", "Some of these results are doubtful; see the notes after them."], "band_gap_eV": {"HSE06": 5.62, "DD-r²SCAN": 6.33, "HISS": 6.49, "r²SCAN": 4.47}, "level_above_valence_band_eV": {"HSE06": 1.74, "DD-r²SCAN": 1.96, "HISS": 2.38, "r²SCAN": 0.71}, "distance_between_the_minima_u½Å": {"HSE06": 3.82, "DD-r²SCAN": 3.73, "HISS": 3.75, "r²SCAN": 4.0}, "longest_move_of_an_atom_Å": {"HSE06": 0.45, "DD-r²SCAN": 0.44, "HISS": 0.45, "r²SCAN": 0.45}, "part_of_each_relaxation_energy_from_ions_beyond_the_cell_eV": 0.29, "states": [{"charge": 0, "net_spin_μB": 0, "structure_in_HSE06": "One O lies between the sites, with 1 O at 1.45 Å, 1 Al at 1.95 Å, 1 Hf at 2.18 Å and 1 La at 2.93 Å. One Al lies 0.46 Å from a 7-fold site of Zr, with 5 O at 1.81 to 1.95 Å. One La lies 0.30 Å from a 7-fold site of Hf, with 8 O at 2.31 to 2.93 Å. A 3-fold site of O is empty, 1.18 Å from the O, 2.54 Å from the Al and 1.75 Å from the La.", "relaxation_energy_eV": {"HSE06": 2.31, "DD-r²SCAN": 2.35, "HISS": 2.96, "r²SCAN": 1.26}, "phonon_energy_meV": {"HSE06": 62, "DD-r²SCAN": 62, "HISS": 67, "r²SCAN": 55}, "Huang_Rhys_factor": {"HSE06": 36.0, "DD-r²SCAN": 37.0, "HISS": 44.0, "r²SCAN": 21.0}}, {"charge": -1, "net_spin_μB": 1, "structure_in_HSE06": "One Al lies 0.34 Å from a 7-fold site of Zr, with 5 O at 1.83 to 1.99 Å. One La lies 0.30 Å from a 7-fold site of Hf, with 8 O at 2.32 to 2.77 Å. Those two atoms are 3.69 Å apart.", "relaxation_is_a_rough_one_from_an_extended_curve_in": "HSE06, HISS and r²SCAN", "relaxation_energy_eV": {"HSE06": 4.11, "DD-r²SCAN": 4.16, "HISS": 4.54, "r²SCAN": 3.64}, "phonon_energy_meV": {"HSE06": 38, "DD-r²SCAN": 39, "HISS": 41, "r²SCAN": 32}, "Huang_Rhys_factor": {"HSE06": 100.0, "DD-r²SCAN": 100.0, "HISS": 110.0, "r²SCAN": 110.0}}], "electron_capture": {"reaction": "Al_Zr–La_Hf(0) + e⁻ → Al_Zr–La_Hf(-1)", "centre": "neutral", "energy_released_eV": {"HSE06": 3.87, "DD-r²SCAN": 4.37, "HISS": 4.12, "r²SCAN": 3.75}, "barrier_rests_on_an_extended_curve_in": "HSE06, DD-r²SCAN, HISS and r²SCAN", "barrier_on_the_curves_eV": {"HSE06": 0.0, "DD-r²SCAN": "0.0 to 0.2, by where the extension begins", "HISS": 0.01, "r²SCAN": "0.0 to 0.4, by where the extension begins"}, "Marcus's_barrier_eV": {"HSE06": 0.03, "DD-r²SCAN": 0.1, "HISS": 0.01}, "emitted_light_eV": {"DD-r²SCAN": 0.22}, "no_cross_section": "No usable electron–phonon coupling was obtained."}, "hole_capture": {"reaction": "Al_Zr–La_Hf(-1) + h⁺ → Al_Zr–La_Hf(0)", "centre": "attractive", "energy_released_eV": {"HSE06": 1.74, "DD-r²SCAN": 1.96, "HISS": 2.38, "r²SCAN": 0.71}, "barrier_on_the_curves_eV": {"DD-r²SCAN": 0.06, "HISS": 0.08}, "Marcus's_barrier_eV": {"HSE06": 0.17, "DD-r²SCAN": 0.13, "HISS": 0.13}, "absorbed_light_that_frees_the_carrier_eV": {"DD-r²SCAN": 6.12}, "no_cross_section": "No usable electron–phonon coupling was obtained."}, "agreement_between_methods": {"the_level_lies": {"in the gap's lower half": "HSE06, DD-r²SCAN, HISS and r²SCAN"}, "the_lower_barrier_on_the_curves_is": {"the electron's": "HSE06 and HISS"}, "the_electron's_capture_is": {"not inverted": "HSE06 and HISS", "inverted": "DD-r²SCAN and r²SCAN"}, "the_hole's_capture_is": {"not inverted": "HSE06, DD-r²SCAN, HISS and r²SCAN"}, "range_of_λ_among_the_hybrids_as_percent_of_its_mean": 16}, "atoms_in_HSE06": {"orbital_that_takes_the_carrier": "By Löwdin's projections at x = 0.5 and one k-point, which can make like atoms differ, it has 43% on O1 (mostly p) and 40% on O2 (mostly p), and 2% on the half of the atoms that is furthest from the defect.", "bonds_and_near_distances_that_change_most_Å_from_0_to_-1": ["O2–O1 1.453 → 2.114", "O1–La1 2.926 → 2.487", "Hf1–O13 2.843 → 3.145", "Zr1–O2 2.260 → 2.117", "O2–Hf2 2.273 → 2.168", "O4–Al1 1.881 → 1.986"], "columns": "atom | place at x = 0, in Å from the defect's middle | move to x = 1, in Å | moments at x = 0 and 1, in μB | Bader charges likewise", "nearest_atoms": ["O1 | -0.69 0.76 -0.13 | 0.18 -0.40 0.12 | 0.00 0.46 | -0.80 -1.18", "Al1 | 0.61 1.02 -1.56 | -0.07 -0.06 0.10 | 0.00 0.01 | 2.58 2.58", "La1 | 0.40 -1.61 1.19 | 0.00 0.00 0.00 | 0.00 0.03 | 2.20 2.20", "O2 | -1.04 2.16 0.09 | -0.06 0.24 0.02 | 0.00 0.43 | -0.76 -1.08", "O3 | 1.06 -0.69 -1.97 | 0.03 -0.01 -0.05 | 0.00 0.01 | -1.52 -1.50", "O4 | 1.90 1.86 -2.64 | -0.02 -0.01 0.02 | 0.00 0.00 | -1.48 -1.46", "O5 | -0.66 2.05 -2.49 | -0.01 -0.03 0.02 | 0.00 0.00 | -1.51 -1.51", "O6 | 1.56 1.86 -0.16 | 0.01 0.00 0.01 | 0.00 0.00 | -1.49 -1.49", "Hf1 | -2.29 0.85 1.35 | 0.14 0.06 -0.13 | 0.00 -0.01 | 2.76 2.77", "O7 | -0.91 -2.95 2.55 | -0.01 -0.01 0.01 | 0.00 0.00 | -1.36 -1.37", "O8 | 2.40 -0.73 0.42 | 0.01 0.00 -0.01 | 0.00 0.00 | -1.36 -1.36", "O9 | 1.18 -0.76 3.24 | 0.00 -0.01 0.02 | 0.00 0.00 | -1.34 -1.34", "O10 | -1.12 -2.96 -0.13 | -0.01 -0.01 0.01 | 0.00 0.00 | -1.38 -1.38", "O11 | 1.68 -3.25 -0.10 | 0.00 -0.01 -0.01 | 0.00 0.00 | -1.38 -1.39", "Hf2 | 0.63 3.19 1.24 | -0.04 0.00 -0.02 | 0.00 0.00 | 2.78 2.78", "Zr1 | -2.42 3.21 -1.35 | 0.02 -0.01 0.00 | 0.00 0.01 | 2.73 2.73", "O12 | -2.94 4.17 0.47 | -0.03 0.05 -0.01 | 0.00 0.03 | -1.37 -1.37", "O13 | -4.06 -0.74 2.91 | -0.06 -0.06 0.07 | 0.00 0.00 | -1.39 -1.38"]}, "curves_in_HSE06": {"columns": "x | Q in u½Å | the cell's energy in eV above its own minimum, of Al_Zr–La_Hf(0) | of Al_Zr–La_Hf(-1). Brackets mark a point that the curve leaves out, as one charge's electrons are changing their state there or before it, and a dash one that wasn't obtained.", "points": ["-0.49 | -1.86 | 2.658 | –", "-0.38 | -1.46 | 1.446 | –", "-0.27 | -1.03 | 0.629 | –", "-0.18 | -0.69 | 0.254 | (4.148)", "0.00 | 0.00 | 0.000 | (3.730)", "0.25 | 0.95 | 0.307 | 2.005", "0.50 | 1.91 | 0.940 | 0.779", "0.75 | 2.86 | 1.573 | 0.171", "1.00 | 3.82 | 2.021 | 0.000", "1.22 | 4.66 | (2.280) | 0.109", "1.52 | 5.82 | (2.611) | 0.560", "1.86 | 7.09 | (3.215) | 1.361", "2.23 | 8.50 | – | 2.769"]}, "host_crystal": {"primitive_cell_Å": ["0.0000 5.0511 0.0000", "-0.0077 0.0000 5.0781", "5.2654 0.0000 -0.0080"], "supercell_matrix": [[-2, 1, -1], [1, -2, -1], [-1, -2, 1]], "nearest_image_Å": 12.5, "means_over_directions_in_r²SCAN": {"optical_permittivity": 4.88, "static_permittivity": 23.6, "mean_longitudinal_optical_phonon_meV": 83}, "masses_of_one_band_and_valley_in_HSE06": {"electron": {"density_of_states": 1.8, "harmonic_mean": 1.8}, "hole": {"density_of_states": 2.5, "harmonic_mean": 1.7}}}, "notes_on_the_results": {"notes_with_values_in_HSE06_unless_they_name_another_method": ["This Al_Zr–La_Hf(0) lies 0.11 eV above the lowest that was found at that charge, and so is metastable. The level between the two charges' lowest states is at 1.85 eV from the valence band's edge.", "At the other charge's structure Al_Zr–La_Hf(0) has a lower electronic state than the one whose values are given: by 0.49 eV in HSE06 (net spin 2 μB), 0.62 eV in DD-r²SCAN (net spin 2 μB), 0.71 eV in HISS (net spin 2 μB) and 0.27 eV in r²SCAN (net spin 2 μB).", "Al_Zr–La_Hf(-1) is never the lowest charge (a negative U), by at least 0.31 eV: 0 and -2 are equal at 1.54 eV from the valence band's edge.", "In DD-r²SCAN the carrier changes its orbital on the defect between the minima. The curves keep to one orbital, so barriers beyond that change are less sure.", "In r²SCAN the relaxation energy of Al_Zr–La_Hf(0) is from a calculated point that the curves leave out, where the carrier has partly spread. The extended curve passes above it, at 1.47 eV, since the spreading lowers that point and the extension can overshoot."]}, "run_times": ["HSE06 relaxation and search for lower electronic states in our DFT code, 4 runs (144 atoms): 30 to 39 s each on one H100.", "HSE06 in our DFT code: both charges' relaxations, the points of both curves, and the searches for lower electronic states (144 atoms): 324 s on one H100.", "HSE06 relaxation of the perfect supercell, and band edges in the primitive cell, in our DFT code (144 atoms): 24 s on one H200.", "HSE06 electron–phonon couplings with the band edges in our DFT code (144 atoms): 64 s on one H100.", "DD-r²SCAN in our DFT code: both charges' relaxations, the points of both curves, and the searches for lower electronic states (144 atoms): 412 s on one H100.", "DD-r²SCAN relaxation of the perfect supercell, and band edges in the primitive cell, in our DFT code (144 atoms): 24 s on one H200.", "HISS in our DFT code: both charges' relaxations, the points of both curves, and the searches for lower electronic states (144 atoms): 400 s on one H100.", "HISS relaxation of the perfect supercell, and band edges in the primitive cell, in our DFT code (144 atoms): 34 s on one H200.", "r²SCAN in our DFT code: both charges' relaxations, the points of both curves, and the searches for lower electronic states (144 atoms): 1,265 s on 32 vCPUs (AMD EPYC 9755).", "r²SCAN relaxation of the perfect supercell, and band edges in the primitive cell, in our DFT code (144 atoms): 17 s on 32 vCPUs (AMD EPYC)."]}